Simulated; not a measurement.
{"formula": "LiAgSb2Se4", "space_group": "P2/m", "property": "Bader charges", "method": {"name": "r²SCAN, with Bader's analysis of the density", "program": "our DFT code", "known_error": "In our tests on over 100 crystals, our DFT code's and VASP's mean charges of an element differed by 0.01 e in the median, and by about 0.3 e at most, in perchlorates, where our DFT code's match a calculation with all the electrons."}, "notes": ["Sites are numbered by element in the order of the structure's list, and are given only where an element's atoms differ by 0.05 e or more.", "A Bader charge is not an oxidation state: in a salt it's usually smaller, and in an alloy it also counts how the atoms share the space.", "Our own script averages the atoms' charges, and gives any maximum of the density on a bond between two like atoms of a non-metal or metalloid to those atoms.", "The values leave out spin–orbit coupling.", "The remaining notes are on the crystal's structure and ground state.", "r²SCAN puts Cu's and Ag's filled d levels too high, so such a compound's gap is typically 0.6 to 1.1 eV too narrow, and can close."], "values": {"mean_charges_e": {"Li": 0.91, "Ag": 0.4, "Sb": 1.03, "Se": -0.84}, "charges_of_unlike_sites_e": {"Sb1": 0.99, "Sb2": 1.07, "Se1": -0.79, "Se2": -0.89}, "mean_basin_volumes_Å3": {"Li": 4.2, "Ag": 19.6, "Sb": 22.0, "Se": 30.3}}, "structure": {"cell": {"a": 7.004, "b": 4.071, "c": 7.05, "beta": 109.84}, "sites": [["Li", "1a", 0, 0, 0], ["Ag", "1f", 0, 0.5, 0.5], ["Sb", "1e", 0.5, 0.5, 0], ["Sb", "1g", 0.5, 0, 0.5], ["Se", "2m", 0.2448, 0, 0.7485], ["Se", "2n", 0.2452, 0.5, 0.2464]], "relaxed_in": "r²SCAN", "starting_structure": "a calculated one from the Alexandria database"}, "ground_state": {"method": "r²SCAN", "program": "our DFT code", "energy_above_hull_meV_per_atom": 27, "magnetic_order": "none"}, "run_times": {"this_property": ["Our DFT code, r²SCAN single point with Bader charges (8 atoms, 224 k-points): 20 s on 4 vCPUs (Intel Xeon)."]}}